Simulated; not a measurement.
{"formula": "CaW2B6", "space_group": "Immm", "property": "relaxed structure and formation energy", "method": {"name": "r²SCAN", "program": "dft", "known_error": "On alloys and other crystals with few anions or none in our tests, it missed measured formation enthalpies by 0.05 eV per atom and volumes by 1.5% on average. Its competing phases and elements may have used any of our builds. Put on one zero, their energies agreed within 0.13 meV per atom in nine of ten, but about one magnetic run in fifty ended in another state."}, "notes": ["The values with spin–orbit coupling rest on a further run, with no atom moved. All the others leave it out.", "The hull is built from a list of measured and predicted phases of these elements, in the same method. Most of those were relaxed by a learned potential and then loosely by DFT, which in a few left the potential's cell as it was.", "In our tests the cohesive energies of 22 transition metals missed by 0.4 eV per atom on average, and a compound carries its elements' errors in proportion.", "The states at the Fermi level are averaged over about 0.1 eV.", "A label such as B1 counts that element's sites, in the structure's order.", "The formation energy is relative to fcc Ca, bcc W and α-rhombohedral B.", "Our list of phases has no other structure of this formula, so none was compared."], "structure": {"cell": {"a": 3.09, "b": 7.107, "c": 8.516}, "sites": [["Ca", "2a", 0, 0, 0], ["W", "4j", 0.5, 0, 0.3468], ["B", "4h", 0, 0.1731, 0.5], ["B", "8l", 0, 0.2397, 0.3059]], "relaxed_in": "r²SCAN", "before_relaxation": {"source": "a calculated one, made by putting other elements into a structure from the Materials Project or the Crystallography Open Database and relaxing it with the learned potential PET-OMat", "space_group": "Immm", "cell": {"a": 3.087, "b": 7.169, "c": 8.551}, "sites": [["Ca", "2a", 0, 0, 0], ["W", "4j", 0.5, 0, 0.3464], ["B", "4h", 0, 0.1738, 0.5], ["B", "8l", 0, 0.2388, 0.3057]]}}, "values": {"formation_energy_eV_per_atom": -0.386, "energy_above_hull_meV_per_atom": 42, "cohesive_energy_eV_per_atom": 6.51, "band_gap_eV": 0.0, "states_at_fermi_level_per_eV_per_atom": 0.29, "unenhanced_sommerfeld_coefficient_mJ_per_K2_per_mol_of_atoms": 0.68, "density_g_per_cm3": 8.39, "volume_Å3_per_atom": 10.39, "magnetic_order": "none", "formation_energy_with_spin_orbit_eV_per_atom": -0.376, "band_gap_with_spin_orbit_eV": 0.0, "states_at_fermi_level_with_spin_orbit_per_eV_per_atom": 0.28, "dimensions_of_bonding": 3, "is_polar": false, "nearest_neighbours_Å": {"B–B": 1.72, "W–B": 2.26, "Ca–B": 2.79}, "neighbours": {"Ca": "16 B (4 at 2.79, 8 at 2.92 and 4 at 3.11 Å), 2 Ca at 3.09 Å and 4 W at 3.33 Å", "W": "10 B (2 at 2.26, 4 at 2.33 and 4 at 2.37 Å), 3 W (1 at 2.61 and 2 at 3.09 Å) and 2 Ca at 3.33 Å", "B1": "2 B at 1.72 Å (148° apart), 4 W at 2.37 Å and 2 Ca at 2.79 Å", "B2": "3 B (1 at 1.72 and 2 at 1.82 Å), 3 W (1 at 2.26 and 2 at 2.33 Å) and 3 Ca (2 at 2.92 and 1 at 3.11 Å)"}, "lowest_mixture_of_other_formulas": [{"formula": "CaB4", "space_group": "P4/mbm", "share_of_atoms": 0.556, "formation_energy_eV_per_atom": -0.466, "structure_is_from": "the Materials Project"}, {"formula": "WB", "space_group": "I4_1/amd", "share_of_atoms": 0.444, "formation_energy_eV_per_atom": -0.379, "structure_is_from": "the Materials Project"}], "energy_above_that_mixture_meV_per_atom": 42}, "notes_on_the_results": {"notes": ["DFT reaches this structure both by itself and after a learned potential has taken the relaxation's first steps. No distortion of lower symmetry was looked for, except any that an order of spins or orbitals brings, so the crystal may be unstable against one.", "No lower state came from starting with parallel or opposed spins.", "Its electrons could fill whole bands, but these overlap the next by at least 1.46 eV."]}, "run_times": {"relaxation_and_ground_state": ["r²SCAN single point, 9 runs (9 atoms): from 6 s (400 k-points, light settings) to 16 s (1,029 k-points) on 4 vCPUs (AMD EPYC), summing to 92 s.", "r²SCAN single point, 4 runs (18 atoms, spin-polarised, light settings): from 8 s to 11 s (both of those: 200 k-points) on 16 vCPUs (AMD EPYC), summing to 37 s.", "r²SCAN relaxation (9 atoms, 432 k-points, 10 steps): 10 s on 16 vCPUs (AMD EPYC).", "r²SCAN relaxation (9 atoms, 160 k-points, 5 steps): 10 s on 4 vCPUs (AMD EPYC).", "r²SCAN single point with band energies (9 atoms, 640 k-points, bands at 372 k-points): 8 s on 16 vCPUs (AMD EPYC).", "r²SCAN single point with density of states (9 atoms, 192 k-points, 1,536-point k-mesh for the density of states): 11 s on 4 vCPUs (AMD EPYC).", "r²SCAN+SOC single point with density of states (9 atoms, 192 k-points, 1,536-point k-mesh for the density of states): 20 s on 16 vCPUs (AMD EPYC).", "Together these used 28 vCPU-minutes."]}}